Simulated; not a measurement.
{"formula": "CuSCN", "space_group": "R3m", "property": "Seebeck coefficient against doping and temperature", "of": {"carriers": "holes"}, "method": {"name": "Boltzmann equation at a constant relaxation time, on HSE06's bands with spin–orbit coupling, as our own script fitted them to its levels and r²SCAN's", "program": "The DFT code and BoltzTraP2 26.3.1"}, "notes": ["BoltzTraP2 interpolated the bands from 294 k-points that symmetry leaves distinct, and misses further points near the edges by about 1 meV.", "Each mass is that of one parabolic band with as many holes and the same conductivity or Seebeck coefficient.", "The values without an axis are for grains of all orientations side by side.", "While one sign of carrier conducts, the coefficient depends on how the relaxation time changes with energy, and not on its length. The second set of values has scattering in proportion to the density of states, which in doped crystals missed measurements by more, nearly always falling short, and sometimes had the wrong sign.", "The highest power factor is sought among the dopings of 10¹⁷ to 10²¹ per cm³ that give the coefficient the carriers' own sign, and leave the Fermi level within 0.5 eV of the gap.", "Doping only moves the Fermi level in the static crystal's bands, which is crude at 10²¹ per cm³. Phonon drag and polarons are left out, and whether the crystal can be so doped or so heated isn't calculated.", "The remaining notes are on the crystal's structure and ground state.", "r²SCAN puts Cu's and Ag's filled d levels too high, so such a compound's gap is typically 0.6 to 1.1 eV too narrow, and can close."], "caution": "Some of these results are doubtful; see the notes after them.", "values": {"net_doping_per_cm3": [1e+18, 1e+19, 1e+20, 1e+21], "seebeck_coefficient_microvolt_per_K": {"300 K": [540, 344, 163, 44], "600 K": [633, 435, 242, 85], "900 K": [686, 488, 293, 120]}, "seebeck_coefficient_with_scattering_by_density_of_states_microvolt_per_K": {"300 K": [466, 275, 120, 25], "600 K": [576, 379, 193, 52], "900 K": [631, 433, 240, 77]}, "seebeck_coefficient_by_axis_microvolt_per_K": {"a": {"300 K": [542, 346, 164, 44], "600 K": [634, 436, 243, 86], "900 K": [687, 489, 294, 121]}, "c": {"300 K": [538, 342, 161, 44], "600 K": [631, 433, 240, 84], "900 K": [684, 486, 290, 118]}}, "conductivity_over_relaxation_time_1e18_per_ohm_m_s": {"300 K": [0.033, 0.33, 3.3, 32], "600 K": [0.033, 0.33, 3.3, 31], "900 K": [0.032, 0.32, 3.2, 30]}, "conductivity_over_relaxation_time_by_axis_1e18_per_ohm_m_s": {"a": {"300 K": [0.033, 0.33, 3.4, 32], "600 K": [0.033, 0.33, 3.3, 32], "900 K": [0.033, 0.33, 3.3, 31]}, "c": {"300 K": [0.033, 0.33, 3.3, 30], "600 K": [0.032, 0.32, 3.2, 30], "900 K": [0.031, 0.31, 3.1, 29]}}, "fermi_level_below_the_valence_band_top_eV": {"300 K": [-0.09, -0.03, 0.05, 0.25], "600 K": [-0.24, -0.12, 0.01, 0.24], "900 K": [-0.41, -0.23, -0.05, 0.22]}, "conductivity_mass_in_electron_masses": {"300 K": [0.86, 0.86, 0.85, 0.89], "600 K": [0.86, 0.86, 0.86, 0.9], "900 K": [0.88, 0.88, 0.88, 0.93]}, "seebeck_mass_in_electron_masses": {"300 K": [1.4, 1.4, 1.5, 1.5], "600 K": [1.5, 1.5, 1.5, 1.5], "900 K": [1.5, 1.5, 1.5, 1.5]}, "highest_power_factor_over_relaxation_time_1e10_W_per_m_K2_s": {"300 K": 9.1, "600 K": 25, "900 K": 44}, "doping_at_that_power_factor_per_cm3": {"300 K": 2e+20, "600 K": 4e+20, "900 K": 7e+20}, "seebeck_coefficient_at_that_power_factor_microvolt_per_K": {"300 K": 129, "600 K": 136, "900 K": 140}, "gap_of_these_bands_eV": 3.38}, "structure": {"cell": {"a": 3.788, "c": 16.377}, "sites": [["Cu", "3a", 0, 0, 0], ["C", "3a", 0, 0, 0.1862], ["N", "3a", 0, 0, 0.115], ["S", "3a", 0, 0, 0.2876]], "relaxed_in": "r²SCAN", "starting_structure": "a calculated one from the Materials Project"}, "ground_state": {"method": "r²SCAN", "program": "dft", "energy_above_hull_meV_per_atom": 286, "magnetic_order": "none"}, "notes_on_the_results": {"notes": ["The bands are r²SCAN's, corrected by a fit to HSE06's own levels at 64 k-points. Near the edges the fit misses a point that is left out of it by about 4 meV, on average.", "The bands have a gap of 3.38 eV, against a gap of 2.36 eV in r²SCAN with spin–orbit coupling.", "Within 0.3 eV of their top, the valence bands have maxima at the zone-boundary point k = (0, 0, 1.5) (one valley) and at the zone-boundary point k = (0, 0, 1.5) (one valley, 0.03 eV lower). Here k is in the reciprocal axes of the conventional cell. Valleys with a barrier of under 15 meV between them count as one."], "on_the_method": {"known_error": "In our only tests with gaps over 1 eV in r²SCAN, on three oxides and TiCoSb, whose gaps reach 2.2 eV, it fell short of all 14 measured coefficients, typically by a third."}}, "run_times": {"this_property": ["r²SCAN+SOC single point with band energies, 5 runs (4 atoms, 196 k-points): from 5 s (bands at 5 k-points) to 17 s (bands at 72 k-points) on 4 vCPUs (AMD EPYC), summing to 50 s.", "r²SCAN+SOC single point with band energies (4 atoms, 196 k-points, bands at 233 k-points): 13 s on 16 vCPUs (AMD EPYC).", "Gaussian-process model of a hybrid's correction to the bands, 3 runs: 1 s each on 4 vCPUs (Intel Xeon), summing to 3 s.", "HSE06+SOC single point with band energies, 2 runs (4 atoms, 108 k-points, light settings): 46 s (bands at 28 k-points) and 48 s (bands at 20 k-points) on 16 vCPUs (AMD EPYC).", "BoltzTraP2, band interpolation and Boltzmann transport (4 atoms, 8 bands, 294 irreducible k-points): 10 s on 4 vCPUs (Intel Xeon).", "BoltzTraP2, band interpolation and search for valleys (4 atoms, 8 bands, 294 irreducible k-points): 6 s on 4 vCPUs (Intel Xeon).", "Together these used 33 vCPU-minutes."]}}